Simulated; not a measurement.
{"formula": "MgHgTe2", "space_group": "P3m1", "property": "relaxed structure and formation energy", "method": {"name": "r²SCAN+rVV10", "program": "dft"}, "notes": ["A learned potential took the relaxation's first steps, and DFT finished it. No distortion of lower symmetry was looked for, except any that an order of spins or orbitals brings, so the crystal may be unstable against one.", "The values with spin–orbit coupling rest on a further run, with no atom moved. All the others leave it out.", "The hull is built from a list of measured and predicted phases of these elements, in the same method. Most of those were relaxed by a learned potential and then loosely by DFT, which in a few left the potential's cell as it was.", "A label such as Te1 counts that element's sites, in the structure's order.", "The formation energy is relative to hcp Mg, solid Hg and trigonal Te.", "Without spin–orbit coupling, a narrow gap in r²SCAN+rVV10 of a compound of Sb, Te, Hg or Tl can be too wide as well as too narrow.", "With spin–orbit coupling a gap in r²SCAN+rVV10 is usually too narrow, so it needn't be nearer the real one than the gap without."], "caution": "Some of these results are doubtful; see the notes after them.", "structure": {"cell": {"a": 4.399, "c": 7.335}, "sites": [["Mg", "1a", 0, 0, 0], ["Hg", "1b", "1/3", "2/3", 0.4663], ["Te", "1b", "1/3", "2/3", 0.8374], ["Te", "1c", "2/3", "1/3", 0.2739]], "relaxed_in": "r²SCAN+rVV10", "before_relaxation": {"source": "a calculated one from the Alexandria database", "space_group": "P3m1", "cell": {"a": 4.473, "c": 7.4}, "sites": [["Mg", "1a", 0, 0, 0], ["Hg", "1b", "1/3", "2/3", 0.4667], ["Te", "1b", "1/3", "2/3", 0.8424], ["Te", "1c", "2/3", "1/3", 0.2744]]}}, "values": {"formation_energy_eV_per_atom": -0.517, "energy_above_hull_meV_per_atom": 78, "cohesive_energy_eV_per_atom": 2.41, "band_gap_eV": 0.78, "gap_is_direct": true, "least_direct_gap_eV": 0.78, "density_g_per_cm3": 6.48, "volume_Å3_per_atom": 30.73, "magnetic_order": "none", "formation_energy_with_spin_orbit_eV_per_atom": -0.519, "band_gap_with_spin_orbit_eV": 0.52, "least_direct_gap_with_spin_orbit_eV": 0.55, "dimensions_of_bonding": 3, "is_polar": true, "nearest_neighbours_Å": {"Hg–Te": 2.72, "Mg–Te": 2.81}, "neighbours": {"Mg": "6 Te (3 at 2.81 and 3 at 3.24 Å) [MgTe₆ octahedron, uneven bonds, angles 85 to 103°]", "Hg": "4 Te (1 at 2.72 and 3 at 2.91 Å) [HgTe₄ tetrahedron, angles 98 to 119°]", "Te1": "1 Hg at 2.72 Å and 3 Mg at 2.81 Å", "Te2": "3 Hg at 2.91 Å and 3 Mg at 3.24 Å"}, "lowest_mixture_of_other_formulas": [{"formula": "HgTe", "space_group": "F-43m", "share_of_atoms": 0.5, "formation_energy_eV_per_atom": -0.161, "structure_is_from": "the Materials Project"}, {"formula": "MgTe", "space_group": "P6_3mc", "share_of_atoms": 0.5, "formation_energy_eV_per_atom": -1.029, "structure_is_from": "the Materials Project"}], "energy_above_that_mixture_meV_per_atom": 78}, "notes_on_the_results": {"notes": ["In a separate calculation of its elastic constants at 0 K, a strain lowered the structure's energy, so it came out mechanically unstable. These values are for it undistorted.", "Through its 6 Te, Mg shares edges with 6 Mg and 3 Hg, and corners with 6 Hg. Through its 4 Te, Hg shares edges with 3 Mg, and corners with 6 Mg and 6 Hg (Hg–Te–Hg 98°).", "Another structure of this formula, one from Alexandria in space group R3m, lies 67 meV per atom below the crystal. That structure has a formation energy of −0.584 eV per atom and 34.0 Å³ per atom, and is listed with 4 atoms in its primitive cell. On its own mesh of k-points, that structure's gap is 0.6 eV in r²SCAN+rVV10 (a full calculation, which looks between those k-points, may find it up to 1 eV narrower, or closed).", "No moments survive from a start with parallel spins.", "The band gap is direct, at Γ."], "on_the_method": {"known_error": "On compounds with a large volume per atom in our tests, it missed measured formation enthalpies by 0.06 eV per atom and volumes by 1.7% on average. Its competing phases and elements may have used any of our builds. Put on one zero, their energies agreed within 0.13 meV per atom in nine of ten, but about one magnetic run in fifty ended in another state."}}, "run_times": {"relaxation_and_ground_state": ["The learned potential PET-MAD, first guess at the structure, which DFT may not use (4 atoms): 14 s on 4 vCPUs (AMD EPYC).", "r²SCAN+rVV10 single point, 4 runs (4 atoms): from 6 s (144 k-points) to 12 s (576 k-points) on 4 vCPUs, summing to 35 s.", "r²SCAN+rVV10 relaxation (4 atoms, 196 k-points, 6 steps): 17 s on 4 vCPUs (AMD EPYC).", "r²SCAN+rVV10 single point with band energies, 3 runs (4 atoms, 240 k-points): from 8 s (bands at 14 k-points) to 17 s (bands at 139 k-points) on 4 vCPUs (AMD EPYC), summing to 34 s.", "r²SCAN+rVV10+SOC single point with band energies (4 atoms, 144 k-points, bands at 10 k-points): 16 s on 4 vCPUs (Intel Xeon).", "r²SCAN+rVV10+SOC single point with band energies (4 atoms, 144 k-points, with a search for the band edges over many further k-points): 8 s on 16 vCPUs (AMD EPYC).", "Together these used 9.9 vCPU-minutes."]}}